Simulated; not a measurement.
{"step": "C–H → bare C + H in a nearby bond", "site": "a dangling bond on C, backed by three Si", "place": "0.8 Å into the 4H-SiC from interface 2, the C face, (000-1), of 4H-SiC under SiO₂", "stack": "SiO₂ on the polar faces of 4H-SiC", "series": ["H that leaves one passivated site, to end in a nearby bond (at H184, a dangling bond on C, backed by three Si) in a stack of SiO₂ on the polar faces of 4H-SiC, by the charge", "the step X–H → bare X + H in a nearby bond (X is the site's own atom), at the dangling bonds in a stack of SiO₂ on the polar faces of 4H-SiC"], "model": "The clean cell has 282 atoms and is 11.1 × 11.1 Å in the plane. It repeats 15 Å of 4H-SiC and 11 Å of amorphous SiO₂, with no vacuum. In the plane the 4H-SiC has r²SCAN's lattice constant (a = 3.078 Å). The film is one small, fully bonded network of about 2.2 g/cm³, which stands in for the glass. Interface 1 has 11 Si–O bonds to the film, with one C adatom on three Si. Interface 2 has eight C–Si and three C–O bonds to the film. The cell is one of 48 networks that were annealed by switching bonds under a model of springs, with eight H atoms on chosen sorts of site. The learned potential PET-MAD relaxed the lowest, and r²SCAN chose among eight for a low energy, a clean gap, a small field in the channel and a usual density. The cell was aged until 47 anneals and pushes with PET-MAD proposed nothing that r²SCAN put 0.01 eV lower. r²SCAN then relaxed its atoms and its period. A real interface has many local structures, and this is only one.", "method": "Plane-wave PAW DFT in our DFT code, with waves that fade out about a cutoff of 510 eV and end at 561, the one k-point (¼, ¼, ¼) and 0.01 eV of Gaussian smearing. A model of springs sketched routes for this step, with its possible partners and the sides from which they meet. A learned potential followed those, and proposed 4 routes. The meta-GGA r²SCAN took a single point at each one's top, and relaxed the ends of each, with all atoms free in a fixed lattice. It ran a climbing-image nudged elastic band of five inner images on 2 of them, and the one with about the lowest top is given, with a preference for the named bonds and for low ends. The screened hybrid HSE06 then relaxed that route's ends and band again. The values in the double range-separated hybrid HISS are single points on HSE06's structures. The values in the GGA RPBE are single points on r²SCAN's structures. The periodic images of each stage's fitted dipole are removed by this study's own model of layered dielectrics. Every functional's start, top and end were solved with a search for lower electronic states. This is one step at one site of one model, and another mechanism can be lower. The energies have no vibrations, tunnelling or temperature.", "known_errors": "Against 10 measured activation energies of H₂'s reaction with dangling bonds and of the H's loss, with zero-point terms, HSE06 was 0.35 eV off on average (16% of their size). That missed our marks, but beat predicting no change between like cases. The others' mean misses were: HISS 0.36 eV (17%), r²SCAN 0.39 eV (18%). At the Si and Ge of a channel, its barriers counted from H₂ in the gas were on average 0.33 eV too low (21%), and its energies to free an H atom 0.48 eV too high (18%). Some of the measured barriers count from H₂ dissolved in the oxide, which could move that first error by 0.1 eV (6%) either way. Those are all in Si, SiGe, SiC or SiO₂, and no other material's, passivant's or step's energy was checked. In 162 cases drawn at random, a wider search from another seed found a top over 0.1 eV lower in r²SCAN for 11, by up to 1.05 eV (65% of its barrier). In 124 cases, VASP's r²SCAN barrier on the same structures differed by 0.01 eV on average (0.9%).", "conventions": "The reaction energy is the end's less the start's. Each is this route's own local minimum, with the reactants or the products side by side, and their lowest form can lie well under it. Atoms keep their numbers in the clean stack, but for added ones and the site's own H, which follow those, and z runs across the layers. Each near atom is given in one periodic image, so a bond may cross the cell's edge. An IAO charge is an atom's charge in our DFT code's intrinsic atomic orbitals.", "bonds_in_HSE06": {"broken": ["C9–H283", "C14–Si25"], "formed": ["C14–H283", "Si25–H283"]}, "barrier_eV": {"HSE06": 3.76, "HISS": 4.03, "r²SCAN": 3.67, "RPBE": 3.53}, "reverse_barrier_eV": {"HSE06": 0.22, "HISS": 0.34, "r²SCAN": 0.19, "RPBE": 0.11}, "reaction_energy_eV": {"HSE06": 3.54, "HISS": 3.69, "r²SCAN": 3.48, "RPBE": 3.42}, "agreement_of_the_functionals": {"spread_of_the_barrier": "0.50 eV, or 13% of HSE06's barrier", "all_give_the_reaction_energy_one_sign": true}, "paths": {"HSE06": {"distance_along_it_angstrom": [0.0, 0.49, 0.94, 1.46, 1.98, 2.36, 2.68], "uncorrected_energy_eV": [0.0, 0.23, 0.89, 2.32, 3.76, 3.57, 3.54], "lengths_angstrom": {"C9–H283": [1.09, 1.1, 1.1, 1.19, 1.66, 1.98, 2.1], "C14–Si25": [1.9, 1.9, 1.92, 1.96, 2.04, 2.24, 2.46], "C14–H283": [3.25, 2.86, 2.44, 1.93, 1.35, 1.14, 1.12], "Si25–H283": [2.43, 2.25, 2.03, 1.75, 1.67, 1.72, 1.7]}}, "r²SCAN": {"distance_along_it_angstrom": [0.0, 0.38, 0.78, 1.24, 1.59, 2.0, 2.67], "uncorrected_energy_eV": [0.0, 0.12, 0.57, 1.57, 2.74, 3.67, 3.48], "lengths_angstrom": {"C9–H283": [1.1, 1.1, 1.1, 1.12, 1.28, 1.68, 2.13], "C14–Si25": [1.89, 1.9, 1.9, 1.93, 1.98, 2.04, 2.48], "C14–H283": [3.25, 2.97, 2.61, 2.16, 1.8, 1.35, 1.12], "Si25–H283": [2.43, 2.3, 2.12, 1.86, 1.7, 1.67, 1.69]}}}, "hydrogen's_vibrations_in_r²SCAN": {"moving_atoms_with_all_others_held": ["H283"], "harmonic_modes_per_cm": {"start": [907, 994, 2942], "top": ["1100i", 1031, 1627], "end": [878, 1337, 2586]}, "zero_point_energy_to_add_eV": {"barrier": {"H": -0.135, "D": -0.096}, "reverse_barrier": {"H": -0.133, "D": -0.094}, "reaction_energy": {"H": -0.003, "D": -0.002}}}, "rates": {"about": "Estimates as (kT/h) exp(−barrier/kT), with any zero-point term above, and with no entropy or tunnelling. They are for atoms that already lie as at that end, so the supply of a reactant isn't in them. A barrier under 0.15 eV has none, nor has a path with no top between its ends, or an end that is held or that lies over a dip. The isotope ratio is from the harmonic partition functions of the modes above. An error of 0.1 eV is a factor of 18 at 125 °C, and of 6 at 400 °C.", "forward at 125 °C": {"log10_per_second": {"HSE06": -33.0, "HISS": -36.4, "r²SCAN": -31.8, "RPBE": -30.1}, "spread_in_decades": 6.3, "rate_over_that_with_D_for_every_moving_H": 3.4}, "forward at 400 °C": {"log10_per_second": {"HSE06": -14.0, "HISS": -16.0, "r²SCAN": -13.3, "RPBE": -12.3}, "spread_in_decades": 3.7, "rate_over_that_with_D_for_every_moving_H": 2.2}, "reverse at 125 °C": {"log10_per_second": {"HISS": 10.3}, "rate_over_that_with_D_for_every_moving_H": 3.2}, "reverse at 400 °C": {"log10_per_second": {"HISS": 11.6}, "rate_over_that_with_D_for_every_moving_H": 2.1}}, "electrons_in_HSE06": {"gap of 4H-SiC, eV": 3.13, "start": {"iao_charges": {"H283": 0.21, "C9": -1.0, "C14": -0.57, "Si25": 1.05}}, "top": {"iao_charges": {"H283": 0.27, "C9": -1.16, "C14": -0.56, "Si25": 1.11}, "localised orbitals over the valence edge of 4H-SiC": [{"eV": 0.41, "spin": "both", "filling": 1.0, "largest_shares": {"C9": 0.45}}]}, "end": {"iao_charges": {"H283": 0.17, "C9": -1.19, "C14": -0.47, "Si25": 1.12}, "localised orbitals over the valence edge of 4H-SiC": [{"eV": 0.58, "spin": "both", "filling": 1.0, "largest_shares": {"C9": 0.52}}]}}, "ends_in_HSE06": {"start": [{"atom": "H283", "bonds_angstrom": {"C9": 1.094}}, {"atom": "C9", "bonds_angstrom": {"H283": 1.094, "Si22": 1.859, "Si25": 1.861, "Si23": 1.865}, "bond_angles_degrees": [107.6, 107.6, 107.8, 109.0, 111.4, 113.2]}, {"atom": "C14", "bonds_angstrom": {"O271": 1.445, "Si18": 1.874, "Si25": 1.897, "Si28": 1.907}, "bond_angles_degrees": [101.9, 109.6, 110.6, 110.7, 111.2, 112.6]}, {"atom": "Si25", "bonds_angstrom": {"C9": 1.861, "C40": 1.871, "C13": 1.896, "C14": 1.897}, "bond_angles_degrees": [106.9, 109.1, 109.2, 109.4, 111.1, 111.1]}], "end": [{"atom": "H283", "bonds_angstrom": {"C14": 1.121, "Si25": 1.698}, "bond_angles_degrees": [120.2]}, {"atom": "C9", "bonds_angstrom": {"Si25": 1.754, "Si22": 1.803, "Si23": 1.81}, "bond_angles_degrees": [100.6, 112.1, 118.8]}, {"atom": "C14", "bonds_angstrom": {"H283": 1.121, "O271": 1.415, "Si18": 1.896, "Si28": 1.927}, "bond_angles_degrees": [89.1, 98.6, 102.1, 112.5, 117.6, 138.2]}, {"atom": "Si25", "bonds_angstrom": {"H283": 1.698, "C9": 1.754, "C40": 1.83, "C13": 1.831}, "bond_angles_degrees": [75.1, 110.6, 112.0, 114.2, 117.0, 120.9]}]}, "near_atoms_in_HSE06_angstrom": {"start": {"H283": [-0.98, -1.36, -0.7], "C14": [1.15, 0.84, 0.42], "C9": [-1.01, -1.34, 0.4], "Si25": [0.7, -0.91, 1.01], "O271": [1.33, 0.91, -1.01], "Si28": [-0.19, 2.09, 0.96], "Si23": [-2.3, -0.1, 0.91], "C10": [-1.88, 1.63, 0.32], "C13": [1.98, -2.18, 0.41], "O249": [-2.15, 0.14, -2.06], "O242": [1.6, -1.39, -2.26], "Si214": [2.36, 0.02, -1.89], "C40": [0.7, -0.88, 2.88], "Si18": [2.83, 1.35, 1.05], "Si201": [1.57, -2.73, -1.31], "Si22": [-1.44, -3.06, 0.97], "C43": [-0.16, 2.09, 2.84], "C38": [-2.31, -0.12, 2.81], "C15": [0.23, 3.8, 0.32], "O258": [0.22, -3.71, -1.03], "Si195": [-3.55, -0.68, -1.77], "C3": [4.03, 0.07, 0.34], "C6": [-0.07, -4.19, 0.35], "Si24": [1.59, -3.87, 1.12], "O255": [-3.11, -2.15, -2.14], "Si55": [0.26, -2.6, 3.5], "C37": [-1.44, -3.08, 2.85], "C4": [3.24, 3.06, 0.42], "H185": [3.22, 3.01, -0.67]}, "top, those over 0.1 Å from the start": {"H283": [0.0, 0.0, 0.0], "C14": [1.04, 0.8, 0.31], "Si25": [0.7, -1.05, 1.09], "O271": [1.5, 1.02, -1.03]}, "end, those over 0.1 Å from the start": {"H283": [0.39, 0.2, 0.19], "C14": [1.14, 1.02, 0.25], "Si25": [0.6, -1.22, 1.1], "O271": [1.52, 1.17, -1.1], "Si28": [-0.22, 2.19, 0.94], "O242": [1.57, -1.31, -2.18]}}, "other_routes_in_r²SCAN": ["Its top lies 0.07 eV over the given one's."], "run_times": ["r²SCAN relaxation in our DFT code (282 atoms): 48 s on 16 vCPUs (AMD EPYC).", "r²SCAN single point with a search for lower states in our DFT code, 4 runs (282 atoms): 100 to 185 s each on 16 vCPUs (AMD EPYC, Intel Xeon).", "sketches of the reaction's routes from a model of springs: 7 s on 2 vCPUs (AMD EPYC).", "searches for saddles and their ends with a learned potential, and not DFT (282 atoms): 31 s on one shared H100.", "r²SCAN single point in our DFT code, 4 runs (282 atoms): 39 to 51 s each on 16 vCPUs (AMD EPYC, Intel Xeon).", "r²SCAN relaxation of a reaction's end in our DFT code, 8 runs (282 atoms): 63 to 364 s each on 16 vCPUs (AMD EPYC, Intel Xeon, Intel Xeon 6975P-C).", "r²SCAN elastic band in our DFT code, 2 runs (282 atoms): 583 to 1,069 s each on 16 vCPUs (AMD EPYC, Intel Xeon).", "HSE06 relaxation in our DFT code (282 atoms): 221 s on 16 vCPUs (AMD EPYC).", "HSE06 single point with a search for lower states in our DFT code (282 atoms): 29 s on one H200.", "HSE06 relaxation of a reaction's end in our DFT code, 2 runs (282 atoms): 434 to 591 s each on 16 vCPUs (Intel Xeon).", "HSE06 elastic band in our DFT code (282 atoms): 1,747 s on 32 vCPUs (AMD EPYC).", "HSE06 single point with a search for lower states in our DFT code, 3 runs (282 atoms): 656 to 675 s each on 32 vCPUs (AMD EPYC).", "HISS single point with a search for lower states in our DFT code, 3 runs (282 atoms): 715 to 1,094 s each on 32 vCPUs (AMD EPYC, Intel Xeon).", "HISS single point with a search for lower states in our DFT code (282 atoms): 53 s on one H200.", "RPBE single point with a search for lower states in our DFT code, 4 runs (282 atoms): 65 to 105 s each on 16 vCPUs (AMD EPYC).", "r²SCAN displacements of hydrogen in our DFT code, 3 runs (282 atoms): 158 to 675 s each on 16 vCPUs (AMD EPYC 9755, Intel Xeon)."]}